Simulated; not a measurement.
{"formula": "Y3IrAu2In3", "space_group": "P-62m", "property": "plasma frequency and Fermi velocity", "method": {"name": "r²SCAN", "program": "The DFT code and BoltzTraP2 26.3.1", "known_error": "In our tests on 28 metals, its plasma frequencies missed the measured ones by 13% in the median and were mostly too high, most of all in the magnets Fe and FeSn, at 1.7 and 2.6 times the measured."}, "notes": ["BoltzTraP2 interpolated the bands from 108 irreducible k-points. The sums over the Fermi surface are at 300 K, without spin–orbit coupling. The plasma frequency is Drude's, unscreened. All electrons are taken to have one mean free path λ, which isn't calculated. Correlations that make electrons heavier are left out."], "structure": {"cell": {"a": 7.668, "c": 3.944}, "sites": [["Y", "3f", 0.3961, 0, 0], ["Ir", "1a", 0, 0, 0], ["Au", "2d", "1/3", "2/3", 0.5], ["In", "3g", 0.7456, 0, 0.5]], "relaxed_in": "r²SCAN", "starting_structure": "a calculated one from the Open Quantum Materials Database"}, "values": {"plasma_frequency_eV": 3.57, "rms_fermi_velocity_1e5_m_per_s": 4.33, "resistivity_times_mean_free_path_1e-16_ohm_m2": 18.0, "lowest_plasma_frequency_eV": 2.7, "highest_plasma_frequency_eV": 4.87, "resistivity_times_mean_free_path_along_best_axis_1e-16_ohm_m2": 9.5, "resistivity_times_mean_free_path_along_worst_axis_1e-16_ohm_m2": 32.8}, "ground_state": {"method": "r²SCAN", "program": "dft", "energy_above_hull_meV_per_atom": 0, "magnetic_order": "none"}, "notes_on_the_results": {"notes": ["The plasma frequency is 2.70 eV in the ab plane and 4.87 along c, with a root mean square of 3.57. On their own k-mesh, these sums have 0.58 states per eV and atom at the Fermi level.", "The resistivity times λ is 32.8 × 10⁻¹⁶ Ω m² in the ab plane and 9.50 along c, with a harmonic mean of 18.0."]}, "run_times": {"this_property": ["r²SCAN single point with band energies (9 atoms, 250 k-points, bands at 49 k-points): 23 s on 4 vCPUs (AMD EPYC).", "r²SCAN single point with band energies, 2 runs (9 atoms, 250 k-points): 13 s (bands at 108 k-points) and 26 s (bands at 320 k-points) on 16 vCPUs (AMD EPYC).", "BoltzTraP2, band interpolation and Boltzmann transport, 2 runs (9 atoms, 6 bands): 8 s (49 irreducible k-points) and 8 s (108 irreducible k-points) on 4 vCPUs (AMD EPYC).", "Together these used 13 vCPU-minutes."]}}